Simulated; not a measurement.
{"formula": "Sr2MgTeO6", "space_group": "C2/m", "property": "point defect", "of": {"defect": "Mg vacancy"}, "method": {"name": "HSE06 supercell at one k-point, with the atoms held where r²SCAN left them after a search in PBEsol, and corrected for its size", "program": "VASP 6.6.1, with our DFT code for the band gap and the permittivities, and pydefect 0.10.1 for the correction", "known_error": "This sort of defect wasn't checked systematically, but donors' levels deeper than 0.1 eV were 0.3 eV from measured ones on average, and anion vacancies' 0.5 eV; it binds localised holes less deeply than our study in r²SCAN, by up to 2 eV in the widest gaps."}, "notes": ["Charges from +4 to −2 were calculated, in a supercell of 60 atoms whose images lie 9.7 Å apart. There, at one mean-value k-point, away from Γ, VASP relaxed 44 defect structures with PBEsol, and then, with r²SCAN, the best at each charge that the defect held. A relaxation stops, often at its first step in the second functional, once it is predicted to gain under 4 meV more in the first or 8 meV in the second, and that gain is counted. One that runs out of steps may have up to 50 meV left. The size correction (after Kumagai and Oba) uses a static permittivity of 12.9 to 15.8 by axis.", "VASP then ran HSE06 on six of the defect's structures and on the perfect cell, with the atoms held. Those are the states that were stable in r²SCAN or might become so, and the hybrid hasn't tested any other charge. The valence-band top is the perfect cell's highest level, moved by r²SCAN's step from its k-point to the true top, and the gap of 4.6 eV is HSE06's by our DFT code. These values leave out spin–orbit coupling, which hardly changes the ground state's gap.", "Each charge's spin was chosen at a k-point that splits degenerate levels, and in PBEsol unless another came close there, so a higher one may be the true one. Only the nearest neighbours are listed, so longer bonds may be left out.", "The remaining notes are on the crystal's structure and ground state.", "The gap in r²SCAN is typically 20 to 30% too narrow, by our tests."], "caution": "Some of these results are doubtful; see the notes after them.", "values": {"host_band_gap_eV": 4.58, "stable_charges": null, "transition_levels": [{"charges": "+4/+2", "above_valence_band_eV": null, "below_conduction_band_eV": null}, {"charges": "+2/+1", "above_valence_band_eV": 0.65, "below_conduction_band_eV": 3.93}, {"charges": "+1/-2", "above_valence_band_eV": 0.95, "below_conduction_band_eV": 3.64}]}, "structure": {"cell": {"a": 9.694, "b": 5.596, "c": 5.63, "beta": 125.43}, "sites": [["Sr", "4i", 0.2499, 0, 0.7481], ["Mg", "2a", 0, 0, 0], ["Te", "2d", 0, 0.5, 0.5], ["O", "4i", 0.2594, 0, 0.2133], ["O", "8j", 0.024, 0.2584, 0.2842]], "relaxed_in": "r²SCAN", "starting_structure": "a calculated one from the Materials Project"}, "ground_state": {"method": "r²SCAN", "program": "our DFT code", "energy_above_hull_meV_per_atom": 0, "magnetic_order": "none"}, "notes_on_the_results": {"notes": ["As the Fermi level rises through the gap, the defect's charge seems to go from +4 to +2, then +1, then −2. (+4/+2) isn't settled: at a charge of +3, no state was found that holds its electron, but with a calculated band mass of 0.45 free-electron masses that would be bound too tightly for a hydrogen-like model. Whatever that state's energy, the charges +4 and +2 cross 0.43 eV above the valence-band top and 4.16 eV below the conduction-band bottom. The charge of +2 may not be stable at all, since the state at a charge of +3 may lie lower. (+2/+1) lies 0.65 eV above the valence-band top and 3.93 eV below the conduction-band bottom. (+1/−2) lies 0.95 eV above the valence-band top and 3.64 eV below the conduction-band bottom. It takes more than one electron at once (negative U), and there the charge 0 lies 0.53 eV higher and −1 lies 0.22 eV higher.", "Counting from the valence-band top, the study from r²SCAN's energies, in the same gap, has (+4/+2) unsettled at 0.28 eV; (+2/−1) unsettled at 0.78 eV; (−1/−2) at 1.30 eV. That study's energy at a charge of −1 isn't plain r²SCAN's, whose self-interaction tends to spread a carrier. The trapped hole's energy is taken from its orbital, as calculated in the same structure without that carrier. Not all of that study's levels are settled.", "At a charge of −2, its 6 nearest O (at first 2.07 Å away) move about 0.1 Å outwards. At a charge of +1, with one unpaired electron and 90% of the atoms' spin on two O, one O atom nearby moves 1.3 Å, and then has 1 O at 1.34 Å. At a charge of +2, with two unpaired electrons and 88% of the atoms' spin on two O, one O atom nearby moves 1.1 Å towards the site, and then has 1 O at 1.24 Å, while one other O atom moves 0.7 Å towards the site. At a charge of +4, one O atom nearby moves 2.1 Å, into the empty site, and then has 2 O at 1.40 to 1.48 Å, while one other O atom moves 1.4 Å, and 4 atoms have between them formed 3 O–O bonds of 1.40 to 1.48 Å.", "At a charge of +2, HSE06 leaves a force of 2.3 eV/Å, net of any in the perfect cell, on an atom, so that state might gain up to some tenths of an eV by relaxing. With self-interaction taken out, the study in r²SCAN traps a hole 1.30 eV from the valence-band top, at a charge of −1. Methods can differ by half an eV or more on such a carrier, even on one structure.", "At a charge of 0 at least one starting structure didn't settle, or rearranged the whole cell, and is left out. At a charge of 0 or above, the vacancy's holes can bond the anions around it in many ways. So further starting structures brought those anions together, or moved one towards the empty site. The most promising new structures, if any, were also relaxed in r²SCAN, and count where it finds them clearly lower. A still lower one isn't ruled out.", "The study in r²SCAN has these doubts, which the hybrid hasn't tested. With the Fermi level at the valence-band top, Te on Mg's site and a distant vacancy of Te together cost 2.9 eV less, so there this vacancy may turn into such a pair.", "HSE06 often makes so wide a gap too narrow, by a few tenths of an eV or, in the widest, by over 2 eV, so levels may lie further from one edge or both than is given, and one just inside the true gap may be missed."]}, "run_times": {"this_property": ["Our DFT code, r²SCAN single point (10 atoms, 4×4×4 k-mesh): 4 s on 4 vCPUs (Intel Xeon 6975P-C).", "Our DFT code, HSE06 single point with band energies (10 atoms, 48 k-points, bands at 2 k-points): 35 s on 16 vCPUs (AMD EPYC).", "Our DFT code, r²SCAN single point with band energies (10 atoms, 162 k-points, bands at 4 k-points): 7 s on 4 vCPUs (AMD EPYC).", "Our DFT code, r²SCAN DFPT Γ-point phonons, permittivity and Born charges with their ground state (10 atoms, 4×4×4 k-mesh, further k-points of its own for the field's response): 88 s on 4 vCPUs (Intel Xeon Platinum 8488C).", "pydefect, finite-size charge corrections, 54 runs: 2 to 4 s each on 4 vCPUs, summing to 2.3 min.", "Its runs, timed or not, include those on the perfect crystal, and the semilocal search for the defect's structures."]}}